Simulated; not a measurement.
{"formula": "BaSrTe2", "space_group": "P4/mmm", "property": "phonon spectrum", "method": {"name": "harmonic phonons by finite displacements in r²SCAN+rVV10", "program": "The DFT code for the forces and phonopy 4.13 for the dynamical matrices, with our own scripts for the force constants, their interpolation and the sums", "known_error": "In our tests of r²SCAN on insulators without moments, the highest optical frequency at Γ, without any longitudinal shift, was typically 1.3% from the measured one (91 crystals) and the entropy at 298 K 1.2% (62), with nine in ten within about 6 and 4%, but one soft polar mode was 30% too low. Those tests had phonopy's usual interpolation, and not this one, which hasn't been tested against measurement. It's least sure for the softest sound waves, which it can make too stiff or too soft, and so for the displacements, above all in layers, chains or molecules."}, "notes": ["The force constants are from frozen waves at 10 distinct wavevectors, on a superlattice that is at least 19 Å across.", "The LO–TO splitting is from Born charges and ε∞ found by perturbation theory with r²SCAN.", "The optical frequencies at Γ are without the shift of the longitudinal modes.", "The sums over the modes are given whether or not the crystal survives to each temperature, and leave out anharmonicity and thermal expansion.", "An instability between the calculated wavevectors could be missed, as could a weak one to a uniform strain.", "The Debye temperature is that of a Debye spectrum with the same mean frequency, and can lie far from the usual one, which rests on the sound waves.", "The values leave out spin–orbit coupling.", "The remaining notes are on the crystal's structure and ground state.", "The gap in r²SCAN+rVV10 is typically 20 to 30% too narrow, by our tests.", "With spin–orbit coupling a gap in r²SCAN+rVV10 is usually too narrow, so it needn't be nearer the real one than the gap without."], "caution": "The crystal's structure or ground state is in some doubt; see the notes after the results.", "values": {"has_imaginary_modes": false, "highest_frequency_cm-1": 154, "optical_frequencies_at_gamma_cm-1": [45, 45, 68, 100, 100, 100, 117, 117, 123], "highest_longitudinal_frequency_at_gamma_cm-1": 154, "frequencies_at_zone_boundary_cm-1": {"Z": [31, 31, 36, 36, 78, 91, 100, 100, 113, 117, 117, 127], "M": [42, 44, 44, 48, 71, 71, 99, 102, 102, 121, 123, 123], "X": [46, 54, 70, 80, 83, 88, 97, 101, 101, 116, 122, 126], "A": [55, 55, 66, 66, 77, 96, 98, 102, 102, 104, 123, 123], "R": [68, 71, 82, 82, 83, 83, 95, 96, 97, 112, 130, 133]}, "dispersion_cm-1": {"(ζ, 0, 0)": {"ζ = 0": [0, 0, 0, 45, 45, 68, 100, 100, 109, 117, 123, 153], "ζ = 1/8*": [15, 23, 30, 49, 55, 67, 98, 100, 111, 115, 123, 151], "ζ = 1/4*": [28, 44, 56, 61, 64, 76, 93, 101, 110, 114, 123, 145], "ζ = 3/8*": [39, 59, 61, 74, 77, 87, 95, 101, 102, 113, 123, 135], "ζ = 1/2": [46, 54, 70, 80, 83, 88, 97, 101, 101, 116, 122, 126]}, "(ζ, ζ, 0)": {"ζ = 0": [0, 0, 0, 45, 45, 68, 100, 100, 109, 117, 123, 153], "ζ = 1/8*": [20, 20, 47, 50, 65, 66, 100, 101, 108, 119, 123, 145], "ζ = 1/4": [33, 33, 60, 61, 78, 95, 97, 100, 101, 120, 121, 122], "ζ = 3/8*": [41, 41, 51, 65, 68, 85, 100, 100, 101, 117, 122, 122], "ζ = 1/2": [42, 44, 44, 48, 71, 71, 99, 102, 102, 121, 123, 123]}, "(0, 0, ζ)": {"ζ = 0": [0, 0, 0, 45, 45, 70, 100, 100, 114, 117, 117, 154], "ζ = 1/8*": [10, 10, 25, 44, 44, 74, 100, 100, 112, 117, 117, 152], "ζ = 1/4*": [20, 20, 42, 42, 47, 86, 100, 100, 108, 117, 117, 146], "ζ = 3/8*": [27, 27, 39, 39, 67, 97, 100, 100, 104, 117, 117, 136], "ζ = 1/2": [31, 31, 36, 36, 78, 91, 100, 100, 113, 117, 117, 127]}}, "density_of_states": {"bin_width_cm-1": 10, "percent_of_modes": [0, 0, 1, 3, 6, 8, 12, 10, 9, 12, 15, 9, 10, 3, 2, 0]}, "mean_frequency_cm-1": 88, "mean_frequency_by_element_cm-1": {"Ba": 90, "Sr": 93, "Te": 85}, "debye_temperature_of_the_mean_frequency_K": 169, "widest_gap_cm-1": 0, "zero_point_energy_meV_per_atom": 16.4, "vibrational_free_energy_meV_per_atom": {"50 K": 15, "100 K": 6, "200 K": -26, "298 K": -70, "600 K": -250, "1000 K": -550}, "vibrational_entropy_J_per_K_mol_atoms": {"50 K": 9.3, "100 K": 22.3, "200 K": 38.3, "298 K": 48.0, "600 K": 65.3, "1000 K": 78.0}, "isochoric_heat_capacity_J_per_K_mol_atoms": {"50 K": 15.0, "100 K": 21.7, "200 K": 24.1, "298 K": 24.5, "600 K": 24.8, "1000 K": 24.9}, "isochoric_specific_heat_at_298_K_J_per_g_K": 0.204, "mean_on_site_force_constant_N_per_m": {"Ba": 73, "Sr": 47, "Te": 60}, "rms_displacement_along_one_axis_at_298_K_Å": {"Ba": 0.108, "Sr": 0.119, "Te": 0.113}, "rms_displacement_along_one_axis_at_0_K_Å": {"Ba": 0.04, "Sr": 0.048, "Te": 0.042}, "rms_displacement_by_axis_at_298_K_Å": {"Ba": {"c": 0.108, "perpendicular to c": 0.108}, "Sr": {"c": 0.117, "perpendicular to c": 0.12}, "Te": {"c": 0.112, "perpendicular to c": 0.113}}}, "structure": {"cell": {"a": 4.848, "c": 6.855}, "sites": [["Ba", "1a", 0, 0, 0], ["Sr", "1d", 0.5, 0.5, 0.5], ["Te", "1b", 0, 0, 0.5], ["Te", "1c", 0.5, 0.5, 0]], "relaxed_in": "r²SCAN+rVV10", "starting_structure": "a calculated one from the Alexandria database"}, "ground_state": {"method": "r²SCAN+rVV10", "program": "dft", "energy_above_hull_meV_per_atom": 24, "magnetic_order": "none"}, "notes_on_the_results": {"notes": ["For the interpolation, each force constant, apart from the dipoles' part, which is summed by Ewald's method, is shared among its pair's periodic images, with weights that fall as the seventh power of their distance, and the shares are then adjusted to meet Born and Huang's conditions of rotational invariance and zero stress. That leaves the modes at the superlattice's own wavevectors as they were calculated.", "The zone's boundary is listed only where a wave doubles the cell. The softest mode there has 54% of its kinetic energy on Ba and 46% on Te, and moves the atoms mostly perpendicular to c.", "The spectrum has no gap wider than 6 cm⁻¹.", "The dispersion's lines are in the reciprocal axes of the conventional cell, and run from Γ up to the wave that doubles the primitive cell. A point with * is interpolated, which is least sure for the lowest branches, and can make a real mode imaginary, or an imaginary one real. At ζ = 0 the longitudinal modes have their shift for that direction.", "The remaining notes are on the crystal's structure and ground state.", "Another structure of this formula, one from Alexandria in space group R-3m, lies 18 meV per atom below the crystal."]}, "run_times": {"this_property": ["r²SCAN+rVV10 single point, 9 runs (4 atoms, 256 k-points): 11 to 33 s each on 4 vCPUs (Intel Xeon), summing to 4.2 min.", "r²SCAN+rVV10 single point, 22 runs: from 7 s (8 atoms, 128 k-points) to 69 s (16 atoms, 64 k-points) on 16 vCPUs, summing to 7.8 min.", "r²SCAN DFPT permittivity and Born charges with their ground state (4 atoms, 96 k-points, further k-points of its own for the field's response): 36 s on 4 vCPUs (Intel Xeon).", "phonopy, phonon spectrum and thermal properties from given force constants (4 atoms): 2 s on 4 vCPUs (Intel Xeon).", "phonopy, phonon spectrum and thermal properties from given force constants (4 atoms): 1 s on 1 vCPU (Intel Xeon).", "phonopy, phonon density of states from given force constants (4 atoms): 1 s on 1 vCPU (Intel Xeon).", "phonopy, phonon dispersion from given force constants (4 atoms): 1 s on 1 vCPU (Intel Xeon).", "Together these used 2.4 vCPU-hours."]}}